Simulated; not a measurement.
{"formula": "C15H15BrO3", "space_group": "P2_1", "property": "relaxed structure and formation energy", "method": {"name": "r²SCAN+rVV10", "program": "dft", "known_error": "On molecular and organic crystals with hydrogen in our tests, none with a Hubbard U, it put 14 formation energies 0.1 eV per atom below their measured enthalpies, and made volumes 5% too small, on average. Its competing phases and elements may have used any of our builds. Put on one zero, their energies agreed within 0.13 meV per atom in nine of ten, but about one magnetic run in fifty ended in another state."}, "notes": ["The hull is built from a list of measured and predicted phases of these elements, in the same method. Most of those were relaxed by a learned potential and then loosely by DFT, which in a few left the potential's cell as it was.", "The formation energy leaves out zero-point energy, which matters with so much hydrogen.", "The cohesive energy is relative to free atoms, and not to free molecules.", "An organic compound can lie far above the hull and still keep, since its bonds change only over high barriers.", "The groups are judged by their atoms' distances, and leave out bonds to metals.", "A label such as C1 counts that element's sites, in the structure's order.", "The formation energy is relative to graphite, H₂ molecules, O₂ molecules and solid Br₂.", "Our list of phases has no other structure of this formula, so none was compared.", "In a crystal of molecules, the gap in r²SCAN+rVV10 was typically 35 to 45% narrower than by G₀W₀ in our tests."], "values": {"formation_energy_eV_per_atom": -0.173, "energy_above_hull_meV_per_atom": 219, "cohesive_energy_eV_per_atom": 4.9, "band_gap_eV": 3.24, "gap_is_direct": true, "least_direct_gap_eV": 3.24, "density_g_per_cm3": 1.6, "volume_Å3_per_atom": 9.87, "magnetic_order": "none", "covalent_groups_of_non_metals_per_formula_unit": {"C15H15BrO3": 1}, "dimensions_of_bonding": 0, "is_polar": true, "nearest_neighbours_Å": {"C–H": 1.08, "C–O": 1.21, "C–C": 1.33, "C–Br": 1.9}, "neighbours": {"C1": "2 O at 1.21 and 1.33 Å (124° apart) and 1 C at 1.52 Å", "C2": "2 H at 1.08 Å (117° apart) and 1 C at 1.33 Å", "C3": "3 H at 1.09 Å and 1 O at 1.44 Å", "C4, C5, C13 and C14": "1 H at 1.08 Å and 2 C at 1.38 to 1.40 Å (C–C–C 119 to 121°)", "C6": "4 C (1 at 1.52, 2 at 1.54 and 1 at 1.55 Å)", "C7": "3 C (1 at 1.33, 1 at 1.51 and 1 at 1.54 Å)", "C8": "2 C at 1.39 Å (121° apart) and 1 Br at 1.90 Å", "C9, C12 and C15": "2 H at 1.09 to 1.10 Å (107 to 108° apart) and 2 C at 1.51 to 1.55 Å (C–C–C 103 to 105°)", "C10": "3 C (2 at 1.40 and 1 at 1.50 Å)", "C11": "1 O at 1.21 Å and 2 C at 1.50 and 1.54 Å", "H1, H2, H3, H4, H5, H6, H7, H8, H9, H10, H11, H12, H13, H14 and H15": "1 C at 1.08 to 1.10 Å", "O1": "2 C at 1.33 and 1.44 Å (116° apart)", "O2 and O3": "1 C at 1.21 Å", "Br": "1 C at 1.90 Å"}, "lowest_mixture_of_other_formulas": [{"formula": "C", "share_of_atoms": 0.382}, {"formula": "(H3O)Br·2H2O", "space_group": "Cc", "share_of_atoms": 0.324, "formation_energy_eV_per_atom": -0.978, "structure_is_from": "the Materials Project"}, {"formula": "CH4", "space_group": "I-43m", "share_of_atoms": 0.294, "formation_energy_eV_per_atom": -0.258, "structure_is_from": "the Materials Project"}], "energy_above_that_mixture_meV_per_atom": 219}, "structure": {"cell": {"a": 7.756, "b": 5.857, "c": 15.084, "beta": 101.72}, "sites": [["C", "2a", 0.0276, 0, 0.187], ["C", "2a", 0.1745, 0.7785, 0.0349], ["C", "2a", 0.1963, 0.2361, 0.8021], ["C", "2a", 0.1878, 0.9896, 0.4698], ["C", "2a", 0.2095, 0.013, 0.381], ["C", "2a", 0.2189, 0.0193, 0.179], ["C", "2a", 0.235, 0.9648, 0.0812], ["C", "2a", 0.2582, 0.7996, 0.5194], ["C", "2a", 0.2948, 0.2641, 0.1948], ["C", "2a", 0.3043, 0.8506, 0.3426], ["C", "2a", 0.3352, 0.8622, 0.2479], ["C", "2a", 0.3307, 0.1588, 0.0466], ["C", "2a", 0.3519, 0.6346, 0.4826], ["C", "2a", 0.3762, 0.6634, 0.3948], ["C", "2a", 0.4251, 0.2827, 0.1316], ["H", "2a", 0.1036, 0.6462, 0.0627], ["H", "2a", 0.1167, 0.1177, 0.4998], ["H", "2a", 0.153, 0.1615, 0.3431], ["H", "2a", 0.1861, 0.3852, 0.1762], ["H", "2a", 0.1937, 0.7554, 0.9662], ["H", "2a", 0.2139, 0.0533, 0.8118], ["H", "2a", 0.2153, 0.2863, 0.7353], ["H", "2a", 0.2871, 0.331, 0.8534], ["H", "2a", 0.2333, 0.274, 0.0064], ["H", "2a", 0.3565, 0.2952, 0.2653], ["H", "2a", 0.4057, 0.4876, 0.5222], ["H", "2a", 0.4174, 0.0995, 0.0026], ["H", "2a", 0.4555, 0.4603, 0.1199], ["H", "2a", 0.4525, 0.5407, 0.3653], ["H", "2a", 0.4519, 0.6951, 0.839], ["O", "2a", 0.0168, 0.2807, 0.8094], ["O", "2a", 0.0729, 0.6578, 0.8114], ["O", "2a", 0.4549, 0.7539, 0.2278], ["Br", "2a", 0.228, 0.7632, 0.6401]], "relaxed_in": "r²SCAN+rVV10", "before_relaxation": {"source": "a measured one from the Crystallography Open Database", "space_group": "P2_1", "cell": {"a": 7.812, "b": 5.977, "c": 15.107, "beta": 100.21}, "sites": [["C", "2a", 0.0313, 0, 0.1867], ["C", "2a", 0.1808, 0.8019, 0.0339], ["C", "2a", 0.1839, 0.2328, 0.7986], ["C", "2a", 0.1864, 0.981, 0.4689], ["C", "2a", 0.2076, 0.0087, 0.3805], ["C", "2a", 0.2203, 0.027, 0.1781], ["C", "2a", 0.2399, 0.9773, 0.081], ["C", "2a", 0.2608, 0.7956, 0.5165], ["C", "2a", 0.2893, 0.2693, 0.194], ["C", "2a", 0.307, 0.8573, 0.3394], ["C", "2a", 0.3369, 0.8738, 0.2455], ["C", "2a", 0.3417, 0.1664, 0.0494], ["C", "2a", 0.36, 0.6444, 0.479], ["C", "2a", 0.3818, 0.6782, 0.3903], ["C", "2a", 0.4262, 0.2888, 0.1341], ["H", "2a", 0.119, 0.693, 0.0589], ["H", "2a", 0.1235, 0.0847, 0.4961], ["H", "2a", 0.155, 0.1297, 0.3477], ["H", "2a", 0.1967, 0.3773, 0.1767], ["H", "2a", 0.2006, 0.7858, 0.9753], ["H", "2a", 0.2033, 0.0749, 0.8065], ["H", "2a", 0.2042, 0.2763, 0.7401], ["H", "2a", 0.2621, 0.3126, 0.8439], ["H", "2a", 0.2652, 0.2658, 0.0099], ["H", "2a", 0.3403, 0.2927, 0.2566], ["H", "2a", 0.4112, 0.5228, 0.5119], ["H", "2a", 0.4294, 0.1089, 0.0173], ["H", "2a", 0.449, 0.444, 0.1215], ["H", "2a", 0.4488, 0.577, 0.3644], ["H", "2a", 0.4658, 0.7174, 0.8385], ["O", "2a", 0.0054, 0.285, 0.8064], ["O", "2a", 0.0711, 0.6501, 0.8124], ["O", "2a", 0.4562, 0.7731, 0.2234], ["Br", "2a", 0.2306, 0.7555, 0.6373]]}}, "measured": ["Measured at 100 K: a = 7.812 Å, b = 5.977 Å, c = 15.107 Å and β = 100.21° (Journal of the American Chemical Society, 2009; COD 4104634). The relaxed volume is 3.4% smaller. In the measured cell, the relaxed fractional coordinates put every atom but H within 0.13 Å of its measured place, and every H within 0.29 Å. A measured place of H is often rough, above all where it was found with X-rays, which hardly see H and put it too near the atom that it is bonded to."], "notes_on_the_results": {"notes": ["DFT reaches this structure both by itself and after a learned potential has taken the relaxation's first steps. No distortion of lower symmetry was looked for, except any that an order of spins or orbitals brings, so the crystal may be unstable against one.", "The strongest bonds, judged by their lengths, form separate C₁₅H₁₅O₃Br groups, and the shortest contact between those is H–H at 2.11 Å. Between atoms other than H it is C–O at 2.83 Å.", "No moments survive from a start with parallel spins.", "The band gap is direct, at a point near k = (0.49, 0.43, −0.22). The valence bands are as high at a point near k = (0.31, 0.43, 0.22), to within 0.01 eV. Here k is in the reciprocal axes of the conventional cell."]}, "run_times": {"relaxation_and_ground_state": ["The learned potential PET-MAD, first guess at the structure, which DFT may not use (68 atoms): 60 s on 4 vCPUs (AMD EPYC).", "r²SCAN+rVV10 single point, 2 runs (68 atoms, spin-polarised): 22 s (12 k-points) and 47 s (18 k-points) on 16 vCPUs.", "r²SCAN+rVV10 relaxation, 4 runs (68 atoms): from 17 s (8 k-points, 8 steps) to 58 s (12 k-points, 14 steps) on 16 vCPUs, summing to 2.0 min.", "r²SCAN+rVV10 single point with band energies, 2 runs (68 atoms, 18 k-points): 56 s (bands at 43 k-points) and 60 s (bands at 90 k-points) on 16 vCPUs (Intel Xeon).", "Together these used 85 vCPU-minutes."]}}